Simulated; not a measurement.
{"formula": "Ca5PuTe6", "space_group": "C2/m", "property": "relaxed structure and formation energy", "method": {"name": "r²SCAN+rVV10", "program": "dft", "known_error": "On compounds of Pa to Cm in our tests, with or without rVV10, it missed over 50 measured formation enthalpies by 0.07 to 0.08 eV per atom and 147 volumes by 2.2% on average."}, "notes": ["A learned potential took the relaxation's first steps, and DFT finished it. No distortion of lower symmetry was looked for, except any that an order of spins or orbitals brings, so the crystal may be unstable against one.", "The values with spin–orbit coupling rest on a further run, with no atom moved and the spins started along c. All the others leave it out. With Pa to Cm we haven't tested the coupling's effect on the formation energy against measurement, and it can differ much between functionals and between programs.", "The hull is built from a list of measured and predicted phases of these elements, in the same method. Most of those were relaxed by a learned potential and then loosely by DFT, which in a few left the potential's cell as it was.", "In our tests the cohesive energies of Th to Cm missed by up to 1 eV per atom.", "The density takes Pu's mass number as 244.", "The states at the Fermi level are averaged over about 0.1 eV.", "A label such as Ca1 counts that element's sites, in the structure's order.", "Our list of phases has no other structure of this formula, so none was compared.", "A partly filled 5f shell has several states in r²SCAN, and a calculation can end in one that is up to 0.1 eV per atom above the lowest, with another gap and another ranking of the magnetic orders. In our tests, r²SCAN's volumes for metals with moments on plutonium ran from 6% too small to 10% too large.", "The moments on plutonium are the spins alone, without the orbital moment, which opposes the spin and is usually as large or larger. The real moments on plutonium, and their order, may be quite different, and in many such metals they vanish. With five 5f electrons plutonium's real moment is about 1 μB at most, and with six it is zero, so a larger spin here doesn't mean a larger real moment.", "Plutonium has no stable isotope, so this crystal is radioactive.", "DFT can miss strong correlation in the 5f bands of plutonium, so the real states at the Fermi level may be quite different.", "r²SCAN+rVV10 can give a metal moments that are too large, or that the real one lacks, and can choose the wrong order."], "values": {"formation_energy_eV_per_atom": -1.822, "energy_above_hull_meV_per_atom": 24, "cohesive_energy_eV_per_atom": 4.31, "band_gap_eV": 0.0, "states_at_fermi_level_per_eV_per_atom": 0.38, "unenhanced_sommerfeld_coefficient_mJ_per_K2_per_mol_of_atoms": 0.9, "density_g_per_cm3": 5.22, "volume_Å3_per_atom": 32.08, "magnetic_order": "ferromagnetic", "kind_of_order_is_decided_in_this_method": true, "net_moment_μB_per_formula_unit": 5.91, "formation_energy_with_spin_orbit_eV_per_atom": -1.796, "band_gap_with_spin_orbit_eV": 0.0, "states_at_fermi_level_with_spin_orbit_per_eV_per_atom": 0.45, "dimensions_of_bonding": 3, "is_polar": false, "nearest_neighbours_Å": {"Ca–Te": 3.16, "Pu–Te": 3.2}, "neighbours": {"Ca1": "6 Te (2 at 3.16 and 4 at 3.18 Å) [CaTe₆ octahedron]", "Ca2": "6 Te (2 at 3.16, 2 at 3.17 and 2 at 3.18 Å) [CaTe₆ octahedron]", "Ca3": "6 Te (2 at 3.17 and 4 at 3.18 Å) [CaTe₆ octahedron]", "Pu": "6 Te at 3.20 Å [PuTe₆ octahedron]", "Te1": "5 Ca (1 at 3.16, 2 at 3.17 and 2 at 3.18 Å) and 1 Pu at 3.20 Å", "Te2": "5 Ca (1 at 3.16, 1 at 3.17 and 3 at 3.18 Å) and 1 Pu at 3.20 Å"}, "lowest_mixture_of_other_formulas": [{"formula": "CaTe", "space_group": "Fm-3m", "share_of_atoms": 0.833, "formation_energy_eV_per_atom": -1.927, "structure_is_from": "the Materials Project"}, {"formula": "PuTe", "space_group": "Fm-3m", "share_of_atoms": 0.167, "formation_energy_eV_per_atom": -1.446, "structure_is_from": "the Materials Project"}], "energy_above_that_mixture_meV_per_atom": 24}, "structure": {"cell": {"a": 7.79, "b": 13.488, "c": 7.775, "beta": 109.55}, "sites": [["Ca", "2a", 0, 0, 0], ["Ca", "4g", 0, 0.334, 0], ["Ca", "4h", 0, 0.1668, 0.5], ["Pu", "2d", 0, 0.5, 0.5], ["Te", "4i", 0.2478, 0, 0.7513], ["Te", "8j", 0.2484, 0.1678, 0.2483]], "relaxed_in": "r²SCAN+rVV10", "before_relaxation": {"source": "a calculated one from the Alexandria database", "space_group": "C2/m", "cell": {"a": 7.83, "b": 13.559, "c": 7.829, "beta": 109.49}, "sites": [["Ca", "2a", 0, 0, 0], ["Ca", "4g", 0, 0.3335, 0], ["Ca", "4h", 0, 0.1667, 0.5], ["Pu", "2d", 0, 0.5, 0.5], ["Te", "4i", 0.2494, 0, 0.7503], ["Te", "8j", 0.2495, 0.167, 0.2493]]}}, "notes_on_the_results": {"notes": ["Through their 6 Te, Ca1 and Ca2 each share edges with 10 Ca and 2 Pu, and corners with 4 Ca (Ca–Te–Ca 179°) and 2 Pu. Through its 6 Te, Ca3 shares edges with 9 Ca and 3 Pu, and corners with 6 Ca (Ca–Te–Ca 179°). Through its 6 Te, Pu shares edges with 12 Ca, and corners with 6 Ca.", "The formation energy is relative to fcc Ca, distorted δ-Pu (not its usual form, antiferromagnetic in r²SCAN+rVV10, unlike the real metal) and trigonal Te."]}, "run_times": {"relaxation_and_ground_state": ["The learned potential PET-OMat, first guess at the structure, which DFT may not use (12 atoms): 10 s on 4 vCPUs (AMD EPYC).", "r²SCAN+rVV10 single point (12 atoms, 3×3×3 k-mesh, spin-polarised): 7.1 min on 4 vCPUs (Intel Xeon).", "r²SCAN+rVV10 single point, 12 runs (spin-polarised): from 45 s (12 atoms, 96 k-points, light settings) to 19 min (12 atoms, 288 k-points) on 16 vCPUs (Intel Xeon), summing to 46 min.", "r²SCAN+rVV10 single point, 2 runs (24 atoms, spin-polarised): 4.9 min (126 k-points) and 12 min (144 k-points) on 32 vCPUs (Intel Xeon).", "r²SCAN+rVV10 relaxation (12 atoms, 96 k-points, spin-polarised, 5 steps): 3.8 min on 16 vCPUs (Intel Xeon).", "r²SCAN+rVV10 single point, with its SCF unconverged (24 atoms, 144 k-points, spin-polarised): 11 min on 16 vCPUs (Intel Xeon).", "r²SCAN+rVV10 single point with band energies, 3 runs (12 atoms, 288 k-points, spin-polarised): from 13 min (bands at 19 k-points) to 17 min (bands at 189 k-points) on 16 vCPUs (Intel Xeon), summing to 47 min.", "r²SCAN+rVV10 single point with density of states (12 atoms, 60 k-points, 480-point k-mesh for the density of states, spin-polarised): 4.2 min on 16 vCPUs (Intel Xeon).", "r²SCAN+rVV10+SOC single point with density of states (12 atoms, 60 k-points, 480-point k-mesh for the density of states): 18 min on 16 vCPUs (Intel Xeon).", "Together these used 44 vCPU-hours."]}}